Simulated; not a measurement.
{"material": "amorphous Si₂₇Sb₈As₇Se₅₈", "nominal_atomic_percent": {"As": 7.0, "Sb": 8.0, "Se": 58.0, "Si": 27.0}, "how_its_cells_were_made": "A learned potential (a NEP) cooled 6 melts of about 100 atoms (starting temperature 1200 K) at 0.7 K/ps, under 0.3 GPa, and another, PET-MAD, annealed them. VASP, in r²SCAN+rVV10 without spin, then relaxed each glass's atoms and volume at 0 K. The melts were cooled under a load, which was chosen to bring six trial glasses near their measured densities. So fast a quench leaves more disorder than a real glass has, and the composition may really crystallise or unmix.", "cell": "Number 2 of 6. One cell's values scatter about the glass's.", "atoms_in_the_cell": {"As": 7, "Sb": 9, "Se": 58, "Si": 27}, "structure": {"method": "A learned potential's quench, last relaxed in r²SCAN+rVV10 by our DFT code.", "cubic_cell_side_angstrom": 14.316, "positions_angstrom": {"As": [[5.34, 3.36, 5.27], [10.23, 4.8, 8.52], [10.84, 4.67, 10.88], [3.87, 8.68, 8.41], [9.55, 2.53, 11.23], [8.66, 2.0, 8.92], [8.26, 14.09, 11.54]], "Sb": [[2.4, 7.75, 11.65], [3.77, 5.98, 8.09], [0.42, 4.98, 10.06], [11.11, 9.43, 12.42], [13.54, 11.14, 1.98], [6.51, 12.08, 11.99], [12.73, 7.1, 10.06], [7.72, 8.21, 7.33], [13.96, 9.56, 8.97]], "Se": [[6.1, 8.64, 9.33], [11.63, 2.92, 7.88], [3.17, 7.14, 14.06], [11.95, 8.57, 4.14], [4.58, 13.59, 11.06], [8.26, 3.62, 0.23], [1.25, 4.06, 13.72], [0.29, 1.82, 7.3], [10.0, 6.79, 13.84], [12.23, 13.74, 13.93], [3.28, 11.32, 5.37], [1.02, 9.49, 3.01], [11.98, 3.51, 13.71], [3.51, 6.38, 3.61], [10.94, 0.42, 5.61], [2.45, 1.76, 10.3], [0.57, 9.05, 6.57], [8.86, 9.06, 2.47], [11.89, 11.57, 11.05], [4.19, 10.41, 1.31], [2.0, 2.81, 3.69], [11.75, 10.18, 7.73], [12.77, 1.5, 2.55], [7.09, 5.68, 7.37], [14.0, 10.27, 13.76], [1.2, 5.7, 7.74], [3.1, 0.92, 0.21], [7.21, 5.87, 3.48], [0.94, 13.11, 1.81], [3.94, 9.85, 11.88], [9.31, 11.01, 13.6], [7.18, 0.35, 6.01], [6.68, 12.0, 3.4], [13.63, 6.98, 0.94], [10.89, 4.71, 2.52], [6.26, 2.09, 9.1], [4.91, 3.75, 1.4], [0.05, 5.97, 4.5], [9.31, 8.43, 10.7], [8.99, 13.95, 9.25], [3.87, 5.84, 10.67], [6.21, 8.99, 5.38], [6.68, 8.1, 13.91], [10.29, 12.61, 2.5], [8.1, 1.49, 2.86], [1.11, 12.96, 11.99], [13.04, 1.31, 10.77], [9.45, 11.16, 5.59], [6.43, 13.3, 0.0], [9.38, 3.53, 5.61], [3.64, 0.66, 6.83], [5.42, 11.84, 8.03], [11.52, 6.68, 7.83], [4.53, 0.31, 3.19], [13.17, 12.08, 4.98], [5.77, 2.4, 12.68], [1.64, 12.7, 8.49], [7.18, 5.61, 11.43]], "Si": [[13.86, 7.74, 3.12], [10.25, 4.66, 0.34], [3.55, 2.09, 2.13], [4.54, 8.96, 13.9], [3.51, 12.72, 7.16], [0.78, 0.91, 11.66], [5.18, 4.8, 3.4], [8.94, 1.35, 4.97], [6.18, 0.88, 11.02], [7.83, 9.81, 0.56], [7.7, 3.57, 12.31], [6.24, 1.43, 4.21], [7.37, 4.59, 5.39], [13.53, 2.82, 9.09], [12.65, 3.58, 1.59], [12.94, 9.9, 5.8], [1.93, 0.65, 8.33], [13.9, 0.4, 0.88], [0.28, 4.9, 1.32], [1.68, 5.04, 3.17], [6.25, 11.42, 1.24], [13.4, 12.19, 12.7], [8.77, 11.13, 3.4], [1.07, 1.75, 13.86], [10.94, 12.65, 4.68], [9.31, 6.35, 11.66], [4.73, 10.1, 6.69]]}}, "density": {"method": "The volume that VASP's r²SCAN+rVV10 gave after the learned potential's quench.", "known_error": "It was about 4% under the measured density in 32 chalcogenide glasses and films.", "g_per_cm3": 3.94}, "thermal_conductivity": {"method": "Calculated by the harmonic theory of Allen and Feldman, in r²SCAN+rVV10 without spin, by our plane-wave PAW DFT code. That relaxed the cell's atoms again at its volume, to 0.003 eV/Å, and found its force constants by perturbation theory, at 300 eV and Γ. They were interpolated to 4×4×4 wavevectors, with the long-ranged forces of the Born charges. A mode's diffusivity sums its couplings to the others by the heat flux, and we gave that sum's delta function a Gaussian's standard deviation of 0.48 meV, which is four spacings of the lower half of the modes. The modes have Bose–Einstein statistics, and the structure is frozen at every temperature. Anharmonicity, the long free paths of sound waves, any electrons' heat and a film's interfaces are left out.", "known_error": "It usually reads low, and it failed its check on changes. For about 35 chalcogenide glasses and films at room temperature, it gave a median of about 0.75 of the measured value, and 0.6 to 1.15 for eight in ten. Most bulk selenides read about 0.7, as did Ge₂Sb₂Te₅, the best-measured film, while one laboratory's films and two Te-rich glasses mostly read high. It followed the changes among bulk Ge–Ga–Se glasses, but among like tellurides it did worse than assuming none. Other temperatures are unchecked, and many such glasses soften or crystallise below 600 K.", "at_300_k_w_per_m_k": 0.15, "along_x_y_and_z_at_300_k_w_per_m_k": [0.149, 0.179, 0.121], "by_temperature_w_per_m_k": {"100 K": 0.127, "150 K": 0.138, "200 K": 0.144, "250 K": 0.147, "300 K": 0.15, "400 K": 0.152, "500 K": 0.153, "600 K": 0.154}}, "dielectric_response": {"method": "Perturbation theory in r²SCAN+rVV10 by our DFT code, on one shifted k-point, with the ions' part from the harmonic modes at Γ. One soft mode can dominate that part in a cell.", "known_error": "These weren't checked against measurements, and defect levels in a quenched cell's gap can inflate them. In 99 chalcogenide cells the electronic constant was a median 6% above that of a method in VASP, and the static one 9%.", "electronic_dielectric_constant": 6.43, "static_dielectric_constant": 8.67, "mean_born_charges_e": {"As": 0.21, "Sb": 1.83, "Se": -1.29, "Si": 2.11}}, "run_times": ["r²SCAN+rVV10 relaxation, perturbation theory with a field and Allen–Feldman sums in our DFT code (101 atoms): 913 s on 16 vCPUs (AMD EPYC)."]}